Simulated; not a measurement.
{"formula": "PtAs2", "space_group": "Pa-3", "property": "the elastic constants, and the bulk, shear and Young's moduli", "method": {"name": "small strains, starting from the crystal as relaxed in LAK", "program": "VASP 6.6.1", "run_in": "LAK", "as_run": ["VASP strained the relaxed crystal, in LAK."], "in_general": "The cell is strained slightly along each independent direction, its atoms are relaxed, and the elastic constants are read from the stresses, in the ground state's own method and magnetic order. The moduli are Hill's means for a dense polycrystal at 0 K. They say how a perfect crystal gives at first, and nothing of when it yields or breaks. Our DFT code, VASP or ABINIT gives the forces and stresses, and our own scripts fit the constants to them. Outside our DFT code they also relax the atoms, and they correct VASP's stress for its cutoff."}, "notes": ["VASP strained the relaxed crystal, in LAK."], "values": {"bulk_modulus_in_GPa": 128, "shear_modulus_in_GPa": 93, "Young's_modulus_in_GPa": 225}, "structure": {"cell": {"a": 6.091}, "sites": [["Pt", "4a", 0, 0, 0], ["As", "8c", 0.3847, 0.3847, 0.3847]], "relaxed_in": "LAK", "starting_structure": "a measured one from the Crystallography Open Database"}, "notes_on_the_results": {"notes": ["Elastic constants in GPa (atoms relaxed under strains of about 1%): C₁₁ = 300, C₁₂ = 41.7, C₄₄ = 74.6.", "A polycrystal, by Hill's mean: bulk modulus 128 GPa, shear modulus 93.2 GPa, Young's modulus 225 GPa, Poisson's ratio 0.21."]}, "run_times": {"this_calculation": ["The learned potential PET-OMat, finite-difference Hessian to precondition DFT's relaxation, 2 runs (12 atoms): 12 to 13 s each on 4 vCPUs (AMD EPYC).", "VASP, LAK relaxation in a fixed cell for the elastic constants, 2 runs (12 atoms, 10×10×10 k-mesh, 3 steps): 17 to 39 min each on 32 vCPUs (AMD EPYC).", "Together these used 30 vCPU-hours."]}}